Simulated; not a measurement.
{"film": "amorphous In–Ga–Zn oxide (In:Ga:Zn = 1:3:2)", "defect": "one added H", "method": "Plane-wave PAW DFT in VASP 6.6.1, with the potentials In_d, Ga_d_GW, Zn, O and H, at 450 eV, in a periodic amorphous cell of about 72 metal atoms, made self-consistent at the one k-point (¼, ¼, ¼). Each run begins with a rough one in PBEsol, which in a charged cell gives a BRMIX warning, as it starts from neutral atoms. Every run is a single point at a structure that r²SCAN relaxed in our DFT code, in a cell that a learned potential had quenched. A defect's structure is a minimum from a search about one site. It needn't be the lowest there, nor its charge the stable one. The cell has one defect for about 100 O, and a uniform background cancels any charge. Its O are matched to the perfect film's by the least movement, which also names any vacant site, and a distance from the defect is from the nearest of that site and its H. r²SCAN and LAK are meta-GGAs, and HSE06 is a screened hybrid. A shift is a core electron's binding energy, as XPS sees it, less its element's mean in the perfect cell. An initial-state shift has no hole, and is that of the depth of r²SCAN's 1s level, for the metals too. A shift with the hole comes from the cost in total energy of taking an electron from one atom's O 1s, In 3d, Ga 2p or Zn 2p shell and out of the cell, while the valence electrons relax, without spin, and the atoms and the other core electrons are held. That cost less the 1s level's depth is set against its mean over eight O, or two atoms of that metal, drawn at random from the perfect cell, and the difference is added to the initial-state shift. A defect's cell is aligned with the perfect one on the levels of the half of the atoms that lie furthest from the defect. The atoms described are any hydroxyl's O, the nearest metal to any H on metal and, where electrons are trapped, the nearby metal or pair of metals whose spheres gain most s electrons in r²SCAN. Beside an H, those must also match the metals that hold the electrons in our DFT code. If that leaves no O or no metal, the most changed one is added, which is that within 4 Å whose 1s level the defect moves most, up or down. In, Ga and Zn count as bonded to O within 2.65, 2.35 and 2.5 Å, and to H within 2.45, 2.2 and 2.25, and H to O within 1.3.", "film's_making": "The film is modelled by 8 cubic, periodic and stoichiometric cells of 168 atoms, with no surface and no hydrogen of their own. A learned potential cooled each from a melt, at 10 K/ps from 1,900 to 700 K, at no pressure. r²SCAN relaxed the cells to zero pressure, though a cube keeps a shear stress of about 1 GPa, and aged them: it put a vacancy (neutral, and +2) or a proton at each O, or a hydride beside each metal atom, relaxed, undid that and relaxed again, and kept any form that was over 0.04 eV lower with no O–O or metal–metal bond. A wider search can still find lower ones. A sputtered or ALD film isn't made so, and its structure may differ.", "known_errors": "An initial-state shift can have the wrong sign beside a defect: in our first 450 or so defects, r²SCAN's hole added 0.4 to 1.0 eV at a hydroxyl, and took 0.3 to 1.0 eV from a metal with trapped electrons, 0.2 ± 0.1 from a hydride's metal and 0.1 ± 0.2 from an O beside a vacancy. Beside a charged defect that was alone, with no free carriers, the shifts would be roughly 0.2 eV higher for each positive charge and lower for each negative one, which can be 100% of them, and that isn't added. The few drawn atoms leave the zero of the shifts with a hole unsure by about 0.04 eV, or 8% of a shift of 0.5 eV. In five defects' cells, a cutoff of 600 eV or four k-points moved r²SCAN's shifts by at most 0.01 eV, or 2% of their mean size. Between gases, such shifts were within about 5% of those of PySCF with all electrons, though each metal had only two or three gases. No larger cell was tried, and no second code has repeated a film.", "lab_check": "Against hydroxyls' measured O 1s shifts in eight crystalline hydroxides and oxyhydroxides, r²SCAN's were 14% (0.16 eV) off on average, mostly too small, which passes our bar of 25%. LAK's and HSE06's were 12% off. In amorphous InGaZnO₄, ZnGa₂O₄ and ZnAl₂O₄, seven separations of O 1s from a metal's line, less the same in that metal's own oxide, were 92% (0.23 eV) off in r²SCAN, which misses that bar, though the sources themselves scatter by 0.1 to 0.3 eV. The shifts of metal–metal bonds in GaSe and InSe had the right sign and were 33% too small, but are too few for a test. No shift at a vacancy or a hydride was checked.", "series": "XPS shifts: added H atoms in amorphous In–Ga–Zn oxide (In:Ga:Zn = 1:3:2)", "cell": {"name": "cell 6, site 100", "atoms_with_no_defect": "In12 Ga36 Zn24 O96", "side_Å": 12.77, "film's_density_g/cm³": 5.48}, "charge": "−1", "hydrogen_is": "H on metal", "atoms_within_4_Å_of_the_defect_or_described_below,_by_their_numbers_in_this_cell,_xyz_in_Å": "H 168: 0.00 0.00 0.00; Ga 38: 0.83 -0.17 1.61; In 7: -2.05 0.35 0.29; O 165: -1.08 -0.23 2.08; Ga 15: -0.25 -2.42 -0.56; O 97: 2.40 -0.65 0.58; O 135: 1.53 1.06 -1.75; Zn 65: 1.13 2.31 -0.24; Ga 22: 2.24 -0.56 -1.22; O 78: 1.09 1.72 1.63; O 107: -1.95 -1.76 -0.15; O 147: 0.94 -1.79 -1.79; O 134: 0.24 -2.60 1.21; O 103: -2.60 0.64 -1.67; O 100: -0.59 3.14 -0.59; Zn 53: -1.65 -2.31 1.87; O 160: 1.24 -0.90 3.29; O 146: -2.75 2.11 1.35; Zn 62: -2.28 -0.68 -3.12", "about_this_form": ["This form came from a search for H on metal, which usually isn't the lowest at this charge: in r²SCAN a hydroxyl beside a metal–metal bond is often lower."], "atoms": [{"line": "O 1s of atom 165", "is": "the most changed O within 4 Å", "neighbours_(and_how_many_O_each_metal_has)": "Zn at 1.84 Å (4 O), Ga at 1.96 Å (4 O), In at 2.11 Å (5 O), Zn at 2.16 Å (5 O)", "from_the_defect_Å": 2.35, "in_the_perfect_film": "Ga at 1.90 Å (4 O), Zn at 1.93 Å (4 O), In at 2.12 Å (5 O), Zn at 2.33 Å (5 O)", "moved_from_there_Å": 0.28, "initial-state_shift_in_r²SCAN_eV": -0.53, "of_which_the_change_from_the_perfect_film_eV": -0.65, "shift_with_the_hole_eV": {"r²SCAN": -0.69, "LAK": -0.75, "HSE06": -0.74}}, {"line": "Ga 2p of atom 38", "is": "the nearest metal to an H on metal", "neighbours": "O at 1.87, 1.91, 1.94 and 1.96 Å; H at 1.82 Å; nearest metal Zn at 3.11 Å", "from_the_defect_Å": 1.82, "in_the_perfect_film": "O at 1.81, 1.86, 1.87 and 1.90 Å; nearest metal Ga at 3.09 Å", "moved_from_there_Å": 0.26, "initial-state_shift_in_r²SCAN_eV": -0.46, "of_which_the_change_from_the_perfect_film_eV": -0.38, "shift_with_the_hole_eV": {"r²SCAN": -0.6, "LAK": -0.59, "HSE06": -0.62}}], "other_atoms_within_4_Å": {"columns": "the atom (and its neighbours), its distance from the defect in Å, its initial-state shift in r²SCAN, and the change in that from the perfect film, in eV", "rows": ["In 7 (5 O and 1 H, was 5 O) 2.10 -0.42 -0.33", "Ga 15 (4 O) 2.50 0.07 -0.13", "O 97 (Ga2Zn) 2.55 -0.52 -0.48", "O 135 (Ga2Zn) 2.55 -0.11 -0.18", "Zn 65 (4 O) 2.59 -0.50 -0.11", "Ga 22 (4 O) 2.61 -0.14 -0.23", "O 78 (Ga2Zn) 2.61 -0.40 -0.34", "O 107 (InGaZn2) 2.63 -0.37 -0.33", "O 147 (Ga3) 2.70 0.45 -0.17", "O 134 (Ga2Zn) 2.88 0.00 -0.08", "O 103 (In2Zn) 3.16 -0.43 -0.20", "O 100 (InZn2) 3.25 -0.69 -0.05", "Zn 53 (5 O) 3.40 -0.33 -0.25", "O 160 (InGa2) 3.63 -0.58 -0.31", "O 146 (InGaZn) 3.72 -0.51 -0.20", "Zn 62 (4 O) 3.92 -0.17 0.00"]}, "initial-state_shifts_in_r²SCAN_of_the_cell's_96_O": {"mean_change_from_the_perfect_film_of_the_11_within_4_Å_eV": -0.27, "greatest_eV": {"here": 0.87, "at_the_same_sites_in_the_perfect_film": 0.85}, "number_over_+0.8_eV": {"here": 1, "at_the_same_sites_in_the_perfect_film": 1}}, "rough_addition_to_the_shifts_beside_the_defect_if_it_were_alone,_with_no_background_or_free_carriers,_as_a_point_charge_in_the_film's_calculated_static_permittivity_eV": -0.23, "mean_seconds_for_one_hole_on_16_vCPUs,_with_the_last_two_starting_from_r²SCAN's_orbitals": {"the start in PBEsol": 278, "r²SCAN": 438, "LAK": 492, "HSE06": 2946}, "run_times": ["r²SCAN ground state, with core levels and field gradients, in VASP, 2 runs (168 to 169 atoms): 716 to 1,169 s each on 16 vCPUs (AMD EPYC).", "single points with a core hole in r²SCAN, then LAK, then HSE06, in VASP, 2 runs (169 atoms): 3,902 to 4,411 s each on 16 vCPUs (AMD EPYC).", "LAK ground state, with core levels and field gradients, in VASP (169 atoms): 922 s on 16 vCPUs (AMD EPYC).", "HSE06 ground state, with core levels and field gradients, in VASP (169 atoms): 2,969 s on 16 vCPUs (AMD EPYC)."]}